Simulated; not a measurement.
{"series": "TiCl4* + Al* → TiCl3* + AlCl*, on the clean faces of conductors", "what_changes": "the face", "about": "These values are gathered from the members' own records, and the series may have further members that aren't given here. A pair of members is compared in the methods that have both. The methods disagree on it if two put it in opposite orders, each by more than any stated margin, and it's otherwise too close to tell if one is within that margin. Signs are counted likewise. A percentage is null where the mean size is within the margin. Agreement between methods doesn't show that they're right.", "quantities": [{"quantity": "the reaction's energy, in eV", "methods_and_checks": ["Plane-wave PAW DFT. rev-vdW-DF2 made the structures and vibrations, from starts that learned potentials proposed, and r²SCAN+rVV10, optB88-vdW and RPBE are single points on those structures. optB88-vdW is close kin to rev-vdW-DF2, so their agreement shows little, and RPBE has no dispersion, so it binds large fragments too weakly. A star marks what is adsorbed. Each fragment is alone in its cell on a clean face, where a film that grows is crowded and rough. Energies are electronic, with no zero-point energy unless they say so. Against 9 binding energies of H, O and small molecules on Ru, Rh and Ir, derived from measurements, the mean absolute error was 0.33 eV (29% of the mean size) in rev-vdW-DF2, 0.49 (43%) in r²SCAN+rVV10, 0.33 (29%) in optB88-vdW and 0.29 (25%) in RPBE. In rev-vdW-DF2, all of them were too strong. RPBE's error is mostly that of NH₃ and two alkanes, which it binds too weakly or not at all. In rev-vdW-DF2, 7 differences between them of over 0.2 eV (0.61 on average) were 25% off, and 100% had the right sign. So rev-vdW-DF2 missed our pass mark (0.2 eV and 25%, with differences under 50% off and 85% right in sign). Trends between faces are barely tested. No measured case had a halogen, a precursor or a large ligand, or was on Mo or a compound. In all 26 whole reactions that were checked against tabulated enthalpies (of metal halides, carbonyls and RuO₄), all four methods put the way from the gaseous precursor to the film too far uphill, by a mean 1.6 to 1.9 eV a molecule (47% to 57% of the mean size). Their spread doesn't show this error, and how it's shared among the steps is unknown."], "members": [{"member": "Al₃Ti(110)", "note": "TiCl3* has a moment in r²SCAN+rVV10 that differs from rev-vdW-DF2's by over 2 μB, so that energy may include the slab's own magnetism.", "rev-vdW-DF2": 0.13, "r²SCAN+rVV10": -0.03, "optB88-vdW": 0.12, "RPBE": -0.1}, {"member": "γ-TiAl(110)", "note": "TiCl3* has a moment, but r²SCAN+rVV10 would make the whole slab a magnet. So that method ran without spin, and its energy includes rev-vdW-DF2's change with spin, of -0.01 eV. TiCl3* has a moment in RPBE that differs from rev-vdW-DF2's by over 2 μB, so that energy may include the slab's own magnetism.", "rev-vdW-DF2": -0.37, "r²SCAN+rVV10": -0.44, "optB88-vdW": -0.36, "RPBE": -0.64}], "agreement": {"margin": 0.05, "all methods but RPBE": {"on_each_member's_sign": {"agree": 1, "disagree": 0, "too_close_to_tell": 1}, "on_each_pair's_order": {"agree": 1, "disagree": 0}}, "all methods": {"on_each_member's_sign": {"agree": 1, "disagree": 1}, "on_each_pair's_order": {"agree": 1, "disagree": 0}}, "r²SCAN+rVV10 against rev-vdW-DF2": {"on_each_member's_sign": {"agree": 1, "disagree": 0, "too_close_to_tell": 1}, "on_each_pair's_order": {"agree": 1, "disagree": 0}, "mean_difference": -0.115, "mean_absolute_difference_as_percent_of_the_mean_size": 46.0, "mean_absolute_difference_in_changes_between_members_as_percent_of_their_mean_size": 18.0}, "optB88-vdW against rev-vdW-DF2": {"on_each_member's_sign": {"agree": 2, "disagree": 0}, "on_each_pair's_order": {"agree": 1, "disagree": 0}, "mean_difference": 0.0, "mean_absolute_difference_as_percent_of_the_mean_size": 4.0, "mean_absolute_difference_in_changes_between_members_as_percent_of_their_mean_size": 4.0}, "RPBE against rev-vdW-DF2": {"on_each_member's_sign": {"agree": 1, "disagree": 1}, "on_each_pair's_order": {"agree": 1, "disagree": 0}, "mean_difference": -0.25, "mean_absolute_difference_as_percent_of_the_mean_size": 100.0, "mean_absolute_difference_in_changes_between_members_as_percent_of_their_mean_size": 8.0}}}, {"quantity": "the barrier, as the rise from the reactants to the highest of them, the top and the products, in eV", "methods_and_checks": ["Plane-wave PAW DFT. rev-vdW-DF2 made the structures and vibrations, from starts that learned potentials proposed, and r²SCAN+rVV10, optB88-vdW and RPBE are single points on those structures. optB88-vdW is close kin to rev-vdW-DF2, so their agreement shows little, and RPBE has no dispersion, so it binds large fragments too weakly. A star marks what is adsorbed. Each fragment is alone in its cell on a clean face, where a film that grows is crowded and rough. Energies are electronic, with no zero-point energy unless they say so. Against 15 barriers of small molecules on Ru, Rh, Ir and NiAl, derived from measurements (three are those of functionals that match molecular beams, one of them RPBE), the mean absolute error was 0.41 eV (46% of the mean size) in rev-vdW-DF2, 0.50 (55%) in r²SCAN+rVV10, 0.35 (39%) in optB88-vdW and 0.16 (18%) in RPBE. On average rev-vdW-DF2 put the 7 from the gas 0.56 eV (77%) too low, the 5 splittings on the surface 0.29 eV (31%) too low and the 3 recombinations 0.28 eV (22%) too high. In rev-vdW-DF2, 29 differences between them of over 0.2 eV (0.87 on average) were 58% off, and 86% had the right sign. So rev-vdW-DF2 missed our pass mark (0.2 eV and 25%, with differences under 50% off and 85% right in sign). RPBE met it. Trends between faces are barely tested. No measured case had a halogen, a precursor or a large ligand, or was on Mo or a silicide. In all 26 whole reactions that were checked against tabulated enthalpies (of metal halides, carbonyls and RuO₄), all four methods put the way from the gaseous precursor to the film too far uphill, by a mean 1.6 to 1.9 eV a molecule (47% to 57% of the mean size). Their spread doesn't show this error, and how it's shared among the steps is unknown."], "members": [{"member": "Al₃Ti(110)", "note": "TiCl3* has a moment in r²SCAN+rVV10 that differs from rev-vdW-DF2's by over 2 μB, so that energy may include the slab's own magnetism.", "rev-vdW-DF2": 0.75, "r²SCAN+rVV10": 0.77, "optB88-vdW": 0.76, "RPBE": 0.82}, {"member": "γ-TiAl(110)", "note": "TiCl3* has a moment, but r²SCAN+rVV10 would make the whole slab a magnet. So that method ran without spin, and its energy includes rev-vdW-DF2's change with spin, of -0.01 eV. TiCl3* has a moment in RPBE that differs from rev-vdW-DF2's by over 2 μB, so that energy may include the slab's own magnetism. ", "rev-vdW-DF2": 0.17, "r²SCAN+rVV10": 0.22, "optB88-vdW": 0.19, "RPBE": 0.29}], "agreement": {"margin": 0.05, "all methods but RPBE": {"on_each_member's_sign": {"agree": 2, "disagree": 0}, "on_each_pair's_order": {"agree": 1, "disagree": 0}}, "all methods": {"on_each_member's_sign": {"agree": 2, "disagree": 0}, "on_each_pair's_order": {"agree": 1, "disagree": 0}}, "r²SCAN+rVV10 against rev-vdW-DF2": {"on_each_member's_sign": {"agree": 2, "disagree": 0}, "on_each_pair's_order": {"agree": 1, "disagree": 0}, "mean_difference": 0.035, "mean_absolute_difference_as_percent_of_the_mean_size": 7.6, "mean_absolute_difference_in_changes_between_members_as_percent_of_their_mean_size": 5.2}, "optB88-vdW against rev-vdW-DF2": {"on_each_member's_sign": {"agree": 2, "disagree": 0}, "on_each_pair's_order": {"agree": 1, "disagree": 0}, "mean_difference": 0.015, "mean_absolute_difference_as_percent_of_the_mean_size": 3.3, "mean_absolute_difference_in_changes_between_members_as_percent_of_their_mean_size": 1.7}, "RPBE against rev-vdW-DF2": {"on_each_member's_sign": {"agree": 2, "disagree": 0}, "on_each_pair's_order": {"agree": 1, "disagree": 0}, "mean_difference": 0.095, "mean_absolute_difference_as_percent_of_the_mean_size": 20.7, "mean_absolute_difference_in_changes_between_members_as_percent_of_their_mean_size": 8.6}}}]}